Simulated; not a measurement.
{"formula": "CsZnPO4", "space_group": "Pna2_1", "property": "electronic permittivity and Born charges", "method": {"name": "HSE06 perturbation theory, with the ions held, on the structure from r²SCAN", "program": "dft", "known_error": "In our tests of HSE06 on 19 crystals without moments, the electronic permittivity was typically 2% from the measured one, and at worst 35% too low."}, "notes": ["The indices and the reflectance, at normal incidence, hold well below the gap and above the vibrations, and the polarisability is by Clausius and Mossotti's relation. A single permittivity is a mean over directions, and the single index and the reflectance follow from the mean electronic permittivity. The principal indices are listed lowest first, and the birefringence is their spread.", "Tensors have x along a and y in the plane of a and b, and a Born tensor is that of the atom at its site's listed position, with a row for each direction of the field. An element's sites are numbered in the structure's order.", "The remaining notes are on the crystal's structure and ground state.", "The gap in r²SCAN is typically 20 to 30% too narrow, by our tests."], "caution": "Some of these results are doubtful; see the notes after them.", "structure": {"cell": {"a": 9.387, "b": 9.269, "c": 5.406}, "sites": [["Cs", "4a", 0.0033, 0.2061, 0], ["Zn", "4a", 0.174, 0.5852, 0.0056], ["P", "4a", 0.1923, 0.4134, 0.5068], ["O", "4a", 0.0306, 0.3928, 0.5098], ["O", "4a", 0.2361, 0.7757, 0.105], ["O", "4a", 0.2362, 0.5411, 0.6743], ["O", "4a", 0.2449, 0.4447, 0.2411]], "relaxed_in": "r²SCAN", "starting_structure": "a calculated one from the Materials Project"}, "values": {"electronic_permittivity": 2.52, "refractive_index": 1.59, "principal_refractive_indices": [1.582, 1.584, 1.595], "birefringence": 0.012, "reflectance_below_the_gap": 0.051, "electronic_polarisability_Å3_per_formula_unit": 9.44, "electronic_permittivity_tensor": [[2.5, 0, 0], [0, 2.51, 0], [0, 0, 2.54]], "born_charges_e": [{"site": "Cs", "mean": 1.34, "tensor": [[1.51, -0.02, 0.02], [-0.02, 1.2, -0.04], [0.01, -0.05, 1.31]]}, {"site": "Zn", "mean": 2.15, "tensor": [[2.05, 0.17, 0.05], [0.01, 2.18, 0.12], [0.03, -0.13, 2.23]]}, {"site": "P", "mean": 3.45, "tensor": [[3.36, -0.21, 0.16], [-0.06, 3.48, -0.29], [-0.01, 0.23, 3.51]]}, {"site": "O1", "mean": -1.73, "tensor": [[-2.76, -0.11, 0], [-0.06, -1.16, 0.04], [0.01, -0.01, -1.28]]}, {"site": "O2", "mean": -1.76, "tensor": [[-1.52, -0.81, 0.2], [-0.68, -2.42, 0.31], [0.14, 0.21, -1.34]]}, {"site": "O3", "mean": -1.73, "tensor": [[-1.31, -0.16, -0.01], [-0.21, -1.88, -0.6], [-0.06, -0.69, -1.99]]}, {"site": "O4", "mean": -1.73, "tensor": [[-1.32, 0.07, 0.18], [0.01, -1.41, 0.46], [0.26, 0.37, -2.45]]}]}, "ground_state": {"method": "r²SCAN", "program": "dft", "energy_above_hull_meV_per_atom": 0, "magnetic_order": "none"}, "notes_on_the_results": {"notes": ["The structure's stability wasn't tested in HSE06. In r²SCAN a vibration at Γ is imaginary, at 30i cm⁻¹."]}, "run_times": {"this_property": ["HSE06 single point (28 atoms, 8 k-points): 25 s on 16 vCPUs (Intel Xeon).", "HSE06 DFPT permittivity and Born charges with their ground state (28 atoms, 8 k-points, further k-points of its own for the field's response): 3.3 min on 16 vCPUs (Intel Xeon).", "Together these used 59 vCPU-minutes."]}}